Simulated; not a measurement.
{"formula": "InP", "crystal": "InP", "space_group": "F-43m", "property": "how much a point defect lowers the lattice thermal conductivity", "of": {"defect": "K on In's site", "site": "4a (0, 0, 0)", "charge": -2, "unpaired_electrons": 0, "guest's_distance_from_that_site_in_r²SCAN_Å": 0.77, "masses_amu": {"K": 39.1, "In": 114.8}, "1e20_per_cm3_as_percent_of_the_atoms": 0.26}, "series": ["Defects on In's site in InP, at a charge of −2, as scatterers of heat", "K on In's site in InP, at each charge, as a scatterer of heat", "K on In's site in different crystals, at a charge of −2, as a scatterer of heat"], "method": {"programs": "VASP 6.6.1 for the forces, phono3py 4.13 for three-phonon scattering and the Boltzmann equation, FourPhonon 1.3 for four-phonon scattering, and our own scripts for the sum over the three lowest branches, isotope scattering (by Tamura's formula), relaxations, force constants and T-matrix", "steps": ["The defect's spin and starting structure were taken from a separate search of ours in VASP, among several structures. By that search's energies in r²SCAN+rVV10, set against HSE06's band edges, this is its stable charge for Fermi levels from 1.05 to 1.42 eV above the valence-band top, in a gap of 1.42 eV.", "It was relaxed in r²SCAN in supercells of 64 and 216 sites, and from r²SCAN's structure in HSE06 and in PBEsol in 64, each at that method's own lattice constants, in a uniform background charge. Since one k-point can distort a defect in the small supercell, r²SCAN relaxed it there with 4 symmetric ones, and the force that one alone then leaves was taken out of the other two methods' relaxations. Its distances and stretching constants are given for the large supercell in r²SCAN, and for the small one in the other two.", "In each of those, force constants were calculated for the guest and its first neighbours, and for any far-moved or spin-bearing atoms and their neighbours, by moves of ±0.02 Å, with symmetry used for equivalent atoms. In r²SCAN's small supercell that was done for the nearest 17 atoms, out to about the second neighbours, and every method takes the outer ones' part from there. HSE06 and PBEsol take the change from the small supercell to the large one from r²SCAN. Further out, to about 12 Å, the change in the force constants comes from the defect's strain and the pure crystal's third-order constants.", "Each phonon's rate of scattering is the T-matrix's, which holds to all orders for one defect in an endless crystal (after Mingo and others, 2010). It's averaged over the defect's orientations, multiplied by the concentration, and added to the phonon's other rates. A rate that is given for a frequency is a weighted mean over the phonons within about 12% of it, each scaled to it as the fourth power (or within about 20% and as the square, for the pure crystal's). So near a sharp resonance it can be far from the rate at that very frequency. Mass and bonds interfere, so their separate parts don't add up to the whole. A resonance here is a frequency at which one scattering channel's phase shift rises through an odd multiple of π/2, where that channel scatters as strongly as it can. It may be sharp or very broad, and is counted only if the shift goes on by at least 0.1π before it falls back. The shifts are found with the crystal's spectrum smoothed over about 0.2% of its highest frequency, so a resonance that needs a sharper feature of that spectrum, such as a flat band's edge, isn't counted. In 200 tests on coarser grids of frequencies and wavevectors, 96% gave the same result within 3%. In the others the lowest resonance moved by up to 60%, or was found on only one grid.", "The pure crystal was relaxed in each method, at 0 K and with no thermal expansion. HSE06's was relaxed in r²SCAN with the hybrid's change in the forces and stress added, as found in a supercell of 64 atoms.", "Its harmonic force constants come from moving each atom by ±0.02 Å, in r²SCAN in a supercell of 216 atoms. HSE06's and PBEsol's are those, plus the method's own difference from r²SCAN in 64 atoms. Each supercell has one k-point, away from Γ, and a cutoff of 420 eV. The host's In has its d shell in the PAW core. The dipoles' long-range part has VASP's Born charges in PBEsol, and the electronic permittivity in r²SCAN from our DFT code. It's multiplied by 1.01 in HSE06 and 0.87 in PBEsol, as fitted to their distant force constants.", "Its third- and fourth-order constants were fitted to the forces in small, randomly shaken supercells, in r²SCAN and in PBEsol. HSE06 has no fit of its own. It takes r²SCAN's, with the third order multiplied by 1.04, the ratio of the two methods' cubic forces in one shaken supercell.", "The conductivity is the lattice's alone, with three-phonon, four-phonon and natural isotope scattering, and is a mean over directions unless one is named. Relaxation times were summed over a mesh of 29,791 wavevectors, except in the three lowest branches, which our own script summed over 6,000 distinct ones that crowd towards Γ. There the three- and four-phonon rates are interpolated, with the three-phonon ones near Γ calculated on meshes two and four times as fine. For longer waves than were calculated, both are taken to fall as the square of the frequency. What the full solution of the Boltzmann equation adds to the relaxation times' result was taken from a mesh of 9,261 wavevectors, and the tunnelling between branches was added."], "known_error": "This method missed our pass mark against measurements at 300 K. For 11 impurities that give few free carriers, r²SCAN's added thermal resistivity is typically off by a factor of 1.6, either way, where the mark was 1.5. The worst three are off by 2.5 to 3, and the conductivity itself typically by 22%. Of 21 pairs of their samples that differ clearly, 15 are in the right order. A twelfth impurity gave no result. It's much worse for dopants that give free carriers. For five in Si, 3C-SiC and GaN, the measured added resistivity is typically four times r²SCAN's, and can be far more, probably because the carriers' own scattering is left out. So these values aren't those of a crystal with that many free carriers. The change in the force constants is cut off beyond the nearest atoms, in every method alike. Against r²SCAN's own forces for a frozen sound wave, on ten dopants, that put the bonds' part of the scattering off by about 10% in the middle of the acoustic band, and by a typical factor of 1.5 (2.7 at worst) at the lowest frequencies tested, either way. Against published calculations of 12 defects, r²SCAN's added resistivity is within 40% for nine. For three shallow dopants it's about two to four times smaller than theirs, which we haven't explained."}, "results": {"r²SCAN": {"mean_conductivity_at_300_K_without_free_carriers_W_per_m_K": {"pure": 63.4, "1e17 per cm³": 62.1, "1e18 per cm³": 54.2, "1e19 per cm³": 34.2, "1e20 per cm³": 16.2, "1e21 per cm³": 5.75}, "defects_per_cm3_that_lower_it_by": {"a tenth": 6e+17, "half": 1.3e+19}, "with_1e20_defects_per_cm3": {"fall_at_300_K_percent": 74, "added_thermal_resistivity_at_300_K_m_K_per_kW": 46, "conductivity_at_300_K_with_part_of_the_scattering_W_per_m_K": {"the change of mass alone": 37.9, "the change of the bonds alone": 15.8}, "other_conductivities_W_per_m_K": {"at 200 K": {"pure": 114, "with_defects": 21.8}, "at 400 K": {"pure": 41.8, "with_defects": 13.1}, "at 600 K": {"pure": 23.1, "with_defects": 9.52}, "with boundaries that limit free paths to 20 nm, at 300 K": {"pure": 5.05, "with_defects": 3.2}, "with boundaries that limit free paths to 100 nm, at 300 K": {"pure": 14.2, "with_defects": 5.76}, "with boundaries that limit free paths to 1000 nm, at 300 K": {"pure": 36.9, "with_defects": 9.13}}, "below_which_half_of_the_heat_is_carried_by_relaxation_times_at_300_K": {"frequency_THz": {"pure": 1.5}, "free_path_nm": {"pure": 620}}, "mean_scattering_rates_of_phonons_at_300_K_per_ns": {"0.5 THz": {"by_the_defects": 0.32, "by_their_mass_alone": 0.022, "by_their_bonds_alone": 0.33, "in_the_pure_crystal": 1.2}, "1 THz": {"by_the_defects": 11, "by_their_mass_alone": 0.4, "by_their_bonds_alone": 100, "in_the_pure_crystal": 5.0}, "1.5 THz": {"by_the_defects": 130, "by_their_mass_alone": 2.8, "by_their_bonds_alone": 99, "in_the_pure_crystal": 5.9}, "2 THz": {"by_the_defects": 77, "by_their_mass_alone": 15, "by_their_bonds_alone": 76, "in_the_pure_crystal": 20}}}, "lowest_resonance": {"frequency_THz": 1.4}, "the_guest's_neighbours": [{"to": "3 P", "distance_Å": 2.95, "stretching_constant_eV_per_Å2": 2.8}, {"to": "1 P", "distance_Å": 3.0, "stretching_constant_eV_per_Å2": 2.7}], "In's_neighbours_in_the_pure_crystal": [{"to": "4 P", "distance_Å": 2.58, "stretching_constant_eV_per_Å2": 5.6}], "principal_stiffnesses_against_moving_that_atom_alone_eV_per_Å2": {"K": [6.0], "In in the pure crystal": [9.1, 9.1, 9.1]}}, "HSE06": {"mean_conductivity_at_300_K_without_free_carriers_W_per_m_K": {"pure": 70.2, "1e17 per cm³": 68.8, "1e18 per cm³": 60.2, "1e19 per cm³": 38.4, "1e20 per cm³": 18.2, "1e21 per cm³": 6.41}, "defects_per_cm3_that_lower_it_by": {"a tenth": 6.2e+17, "half": 1.4e+19}, "with_1e20_defects_per_cm3": {"fall_at_300_K_percent": 74, "added_thermal_resistivity_at_300_K_m_K_per_kW": 41, "conductivity_at_300_K_with_part_of_the_scattering_W_per_m_K": {"the change of mass alone": 41.5, "the change of the bonds alone": 17.6}, "other_conductivities_W_per_m_K": {"at 200 K": {"pure": 124, "with_defects": 24.4}, "at 400 K": {"pure": 46.4, "with_defects": 14.7}, "at 600 K": {"pure": 26.5, "with_defects": 10.7}, "with boundaries that limit free paths to 20 nm, at 300 K": {"pure": 5.17, "with_defects": 3.32}, "with boundaries that limit free paths to 100 nm, at 300 K": {"pure": 14.8, "with_defects": 6.2}, "with boundaries that limit free paths to 1000 nm, at 300 K": {"pure": 39.8, "with_defects": 10.2}}, "below_which_half_of_the_heat_is_carried_by_relaxation_times_at_300_K": {"frequency_THz": {"pure": 1.6}, "free_path_nm": {"pure": 690}}, "mean_scattering_rates_of_phonons_at_300_K_per_ns": {"0.5 THz": {"by_the_defects": 0.24, "by_their_mass_alone": 0.019, "by_their_bonds_alone": 0.24, "in_the_pure_crystal": 1.1}, "1 THz": {"by_the_defects": 6.4, "by_their_mass_alone": 0.35, "by_their_bonds_alone": 22, "in_the_pure_crystal": 4.9}, "1.5 THz": {"by_the_defects": 130, "by_their_mass_alone": 2.3, "by_their_bonds_alone": 99, "in_the_pure_crystal": 4.6}, "2 THz": {"by_the_defects": 80, "by_their_mass_alone": 12, "by_their_bonds_alone": 78, "in_the_pure_crystal": 17}}}, "lowest_resonance": {"frequency_THz": 1.5}, "the_guest's_neighbours": [{"to": "3 P", "distance_Å": 2.93, "stretching_constant_eV_per_Å2": 3.0}, {"to": "1 P"}], "In's_neighbours_in_the_pure_crystal": [{"to": "4 P", "distance_Å": 2.56, "stretching_constant_eV_per_Å2": 5.8}], "principal_stiffnesses_against_moving_that_atom_alone_eV_per_Å2": {"K": [3.0, 3.0, 5.9], "In in the pure crystal": [9.4, 9.4, 9.4]}}, "PBEsol": {"mean_conductivity_at_300_K_without_free_carriers_W_per_m_K": {"pure": 52.4, "1e17 per cm³": 51.5, "1e18 per cm³": 45.5, "1e19 per cm³": 29.2, "1e20 per cm³": 13.7, "1e21 per cm³": 5.23}, "defects_per_cm3_that_lower_it_by": {"a tenth": 6.8e+17, "half": 1.5e+19}, "with_1e20_defects_per_cm3": {"fall_at_300_K_percent": 74, "added_thermal_resistivity_at_300_K_m_K_per_kW": 54, "conductivity_at_300_K_with_part_of_the_scattering_W_per_m_K": {"the change of mass alone": 33.2, "the change of the bonds alone": 13.6}, "other_conductivities_W_per_m_K": {"at 200 K": {"pure": 97.6, "with_defects": 18.8}, "at 400 K": {"pure": 34.2, "with_defects": 11.1}, "at 600 K": {"pure": 18.5, "with_defects": 7.92}, "with boundaries that limit free paths to 20 nm, at 300 K": {"pure": 4.65, "with_defects": 2.82}, "with boundaries that limit free paths to 100 nm, at 300 K": {"pure": 12.4, "with_defects": 4.72}, "with boundaries that limit free paths to 1000 nm, at 300 K": {"pure": 30.6, "with_defects": 7.37}}, "below_which_half_of_the_heat_is_carried_by_relaxation_times_at_300_K": {"frequency_THz": {"pure": 1.4}, "free_path_nm": {"pure": 630}}, "mean_scattering_rates_of_phonons_at_300_K_per_ns": {"0.5 THz": {"by_the_defects": 0.41, "by_their_mass_alone": 0.025, "by_their_bonds_alone": 0.43, "in_the_pure_crystal": 1.5}, "1 THz": {"by_the_defects": 18, "by_their_mass_alone": 0.49, "by_their_bonds_alone": 170, "in_the_pure_crystal": 4.5}, "1.5 THz": {"by_the_defects": 110, "by_their_mass_alone": 3.9, "by_their_bonds_alone": 98, "in_the_pure_crystal": 9.6}, "2 THz": {"by_the_defects": 76, "by_their_mass_alone": 24, "by_their_bonds_alone": 77, "in_the_pure_crystal": 27}}}, "lowest_resonance": {"frequency_THz": 1.3}, "the_guest's_neighbours": [{"to": "3 P", "distance_Å": 2.93, "stretching_constant_eV_per_Å2": 2.7}, {"to": "1 P"}], "In's_neighbours_in_the_pure_crystal": [{"to": "4 P", "distance_Å": 2.57, "stretching_constant_eV_per_Å2": 5.6}], "principal_stiffnesses_against_moving_that_atom_alone_eV_per_Å2": {"K": [2.5, 2.5, 5.7], "In in the pure crystal": [8.9, 8.9, 8.9]}}}, "structure": {"host": {"cell_in_Å": {"r²SCAN": {"a": 5.947}, "HSE06": {"a": 5.922}, "PBEsol": {"a": 5.932}}, "sites_in_r²SCAN": [["In", "4a", 0.0, 0.0, 0.0], ["P", "4c", 0.25, 0.25, 0.25]], "starting_structure": "a measured one from the Crystallography Open Database"}, "the_guest's_place_in_r²SCAN_as_fractions_of_the_cell": [0.925, 0.925, 0.075], "nearby_atoms_in_r²SCAN_in_Å_from_the_guest_with_x_along_a_and_y_in_the_plane_of_a_and_b": [["K", 0.0, 0.0, 0.0], ["P", 1.96, 1.96, 1.03], ["P", -1.03, 1.96, -1.96], ["P", 1.96, -1.03, -1.96], ["P", -1.73, -1.73, 1.73], ["In", -2.6, -2.6, -0.47], ["In", 0.47, -2.6, 2.6], ["In", -2.6, 0.47, 2.6], ["In", -2.5, 0.54, -3.43], ["In", 3.43, 0.54, 2.5], ["In", 3.43, -2.5, -0.54], ["In", -2.5, 3.43, -0.54], ["In", 0.54, 3.43, 2.5], ["In", 0.54, -2.5, -3.43], ["P", -3.99, -1.02, -1.96], ["P", 1.96, -1.02, 3.99], ["P", 1.96, -3.99, 1.02], ["P", -1.02, -3.99, -1.96], ["P", -3.99, 1.96, 1.02], ["P", -1.02, 1.96, 3.99]]}, "notes": {"on all the methods": ["These values are for this defect alone, spread at random, with no clusters or precipitates. The higher concentrations may be far more than the crystal can dissolve.", "A charged defect comes with free carriers or with other defects that balance its charge, and their own scattering is left out, as is any heat that carriers conduct. For a shallow dopant, the free carriers can scatter more than the dopant does.", "The charge's pull on the ions is included only within the supercell. In 16 tests in r²SCAN, carrying it on to 11 Å by Coulomb's law typically raised the added resistivity by about 10% (from −4 to +21%), so it's probably a little low here, unless other charges screen that pull. The rates at the lowest frequencies typically rose by half, and at most nearly threefold, while some others fell. In 56 more tests it moved the lowest resonance by over 10% in about a tenth, and at most by a factor of two.", "In r²SCAN the guest has moved 0.8 Å off the site of the In that it replaces, so it isn't a plain substitution.", "Spin–orbit coupling is left out.", "In r²SCAN, the added resistivity at 1e20 per cm³ changes by 2.7% without the finest mesh of wavevectors, by relaxation times, and by 7.7% if the second neighbours' own force constants come from the strain alone.", "The pure crystal's own force constants and scattering rates were calculated once beforehand, in 161 core-hours, which the runs below leave out.", "VASP prints its BRMIX warning once in a charged cell's first, rough run, since that starts from neutral atoms' density. That one is harmless."]}, "run_times": ["r²SCAN relaxation in VASP, 2 runs (64 to 216 atoms): 917 to 1,475 s each on 32 vCPUs (AMD EPYC).", "r²SCAN relaxation in VASP (64 atoms): 97 s on 16 vCPUs (AMD EPYC).", "r²SCAN force constants in VASP (64 atoms): 1,919 s on 16 vCPUs (AMD EPYC).", "the change in the force constants, and the supercell's stability, 4 runs: 2 s each on 4 vCPUs (AMD EPYC).", "r²SCAN force constants in VASP, 4 runs (216 atoms): 1,007 to 1,789 s each on 32 vCPUs (AMD EPYC, Intel Xeon).", "the T-matrix, and the Boltzmann equation in phono3py, 3 runs: 286 to 442 s each on 16 vCPUs (AMD EPYC).", "the scattering's phase shifts, for any resonances, 3 runs: 58 to 80 s each on 16 vCPUs (AMD EPYC, Intel Xeon).", "HSE06 relaxation in VASP (64 atoms): 495 s on 16 vCPUs (AMD EPYC).", "HSE06 force constants in VASP, 2 runs (64 atoms): 825 to 2,913 s each on 16 vCPUs (AMD EPYC).", "PBEsol relaxation in VASP (64 atoms): 107 s on 16 vCPUs (Intel Xeon).", "PBEsol force constants in VASP (64 atoms): 299 s on 16 vCPUs (Intel Xeon)."]}